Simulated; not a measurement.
{"formula": "Co4PdSe8", "space_group": "F-43m", "property": "Bader charges", "method": {"name": "r²SCAN, with Bader's analysis of the density", "program": "our DFT code", "known_error": "In our tests on over 100 crystals, our DFT code's and VASP's mean charges of an element differed by 0.01 e in the median, and by about 0.3 e at most, in perchlorates, where our DFT code's match a calculation with all the electrons."}, "notes": ["A Bader charge is not an oxidation state: in a salt it's usually smaller, and in an alloy it also counts how the atoms share the space.", "Our own script averages the atoms' charges, and gives any maximum of the density on a bond between two like atoms of a non-metal or metalloid to those atoms.", "Electrons between the atoms, as in an electride, count as an atom's unless the density has a maximum there."], "values": {"mean_charges_e": {"Co": 0.54, "Pd": 0.13, "Se": -0.28}, "mean_basin_volumes_Å3": {"Co": 10.3, "Pd": 20.9, "Se": 23.2}}, "structure": {"cell": {"a": 9.973}, "sites": [["Co", "16e", 0.3785, 0.3785, 0.3785], ["Pd", "4a", 0, 0, 0], ["Se", "16e", 0.1394, 0.1394, 0.1394], ["Se", "16e", 0.6132, 0.6132, 0.6132]], "relaxed_in": "r²SCAN", "starting_structure": "a calculated one from the Alexandria database"}, "ground_state": {"method": "r²SCAN", "program": "our DFT code", "energy_above_hull_meV_per_atom": 32, "magnetic_order": "none"}, "run_times": {"this_property": ["Our DFT code, r²SCAN single point with Bader charges (13 atoms, 7×7×7 k-mesh): 44 s on 4 vCPUs (AMD EPYC)."]}}